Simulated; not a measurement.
{"formula": "Ti3Ni12Sb", "space_group": "P4/mmm", "property": "Mössbauer parameters", "of": {"nucleus": "121Sb"}, "method": {"name": "r²SCAN", "program": "dft", "known_error": "In our tests its isomer shifts missed 16 measured ones by 0.5 mm/s on average, and its quadrupole couplings missed 83 measured ones of various elements, three of them Sb's, by 10% in the median."}, "notes": ["The parameters are for atoms at rest. Velocities are for the γ ray of 37.13 keV. The coupling is eQVzz, for the ground level's tabulated quadrupole moment Q of −543 mb (Stone, IAEA, INDC(NDS)-0833, 2021).", "The isomer shift is against InSb, from the density at the nucleus by a straight line that is fitted to the measured shifts of 16 sites. In our tests that line put InSb itself at +0.47 mm/s, and not at zero. How well it ranks similar crystals hasn't been tested.", "Spin–orbit coupling is left out, which can move the gradients at and beside Sb. In our tests it moved some heavy elements' by next to nothing, and Bi's in Bi₂Se₃ by over half."], "structure": {"cell": {"a": 3.604, "c": 14.398}, "sites": [["Ti", "1a", 0, 0, 0], ["Ti", "2g", 0, 0, 0.2456], ["Ni", "1c", 0.5, 0.5, 0], ["Ni", "1d", 0.5, 0.5, 0.5], ["Ni", "2h", 0.5, 0.5, 0.2458], ["Ni", "4i", 0, 0.5, 0.1225], ["Ni", "4i", 0, 0.5, 0.3673], ["Sb", "1b", 0, 0, 0.5]], "relaxed_in": "r²SCAN", "starting_structure": "a calculated one from the Alexandria database"}, "values": {"sites": {"Sb": {"isomer_shift_mm_per_s": 3.08, "quadrupole_coupling_mm_per_s": -1.84, "Vzz_1e21_V_per_m2": 4.19, "asymmetry": 0, "Vzz_axis": "along c"}}}, "ground_state": {"method": "r²SCAN", "program": "dft", "energy_above_hull_meV_per_atom": 20, "magnetic_order": "none"}, "notes_on_the_results": {"notes": ["By Löwdin's projections, Sb's valence shell holds 1.61 s and 3.70 p electrons, of which the p orbital along the axis of Vzz holds 1.24 electrons, and the two across it 1.23 each on average. These counts move charge from anions to cations, so they compare only between sites with like neighbours, and to about 0.03 electron. In our tests an imbalance of under 0.2 electron followed the gradient poorly. In a few test crystals an s electron was worth about −19 mm/s of shift, and a p electron +1."]}, "run_times": {"this_property": ["r²SCAN single point with electric field gradients (16 atoms, 972 k-points): 57 s on 16 vCPUs (Intel Xeon).", "r²SCAN single point with electric field gradients (16 atoms, 484 k-points): 64 s on 4 vCPUs (Intel Xeon).", "r²SCAN single point (16 atoms, 1,176 k-points): 61 s on 16 vCPUs (Intel Xeon).", "Together these used 36 vCPU-minutes."]}}